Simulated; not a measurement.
{"formula": "Ra2HfS4", "space_group": "I4/mmm", "property": "relaxed structure and formation energy", "method": {"name": "r²SCAN+rVV10", "program": "dft", "known_error": "On compounds with a large volume per atom in our tests, it missed measured formation enthalpies by 0.06 eV per atom and volumes by 1.7% on average."}, "notes": ["A learned potential took the relaxation's first steps, and DFT finished it. No distortion of lower symmetry was looked for, except any that an order of spins or orbitals brings, so the crystal may be unstable against one.", "The values with spin–orbit coupling rest on a further run, with no atom moved. All the others leave it out.", "The hull is built from a list of measured and predicted phases of these elements, in the same method. Most of those were relaxed by a learned potential and then loosely by DFT, which in a few left the potential's cell as it was.", "In our tests the cohesive energies of 22 transition metals missed by 0.4 eV per atom on average, and a compound carries its elements' errors in proportion.", "A label such as S1 counts that element's sites, in the structure's order.", "The formation energy is relative to bcc Ra, hcp Hf and orthorhombic S₈.", "Rough estimates, from structures that learned potentials relaxed, put some other structures of this formula higher, and DFT didn't calculate them.", "Nearly all the compounds of Ra from which the hull is built are copies of like elements' compounds, so a missing competing phase is likelier than usual.", "Radium has no stable isotope, so this crystal is radioactive.", "The gap in r²SCAN+rVV10 is typically 20 to 30% too narrow, by our tests."], "structure": {"cell": {"a": 4.964, "c": 16.128}, "sites": [["Ra", "4e", 0, 0, 0.3573], ["Hf", "2a", 0, 0, 0], ["S", "4c", 0, 0.5, 0], ["S", "4e", 0, 0, 0.1592]], "relaxed_in": "r²SCAN+rVV10", "before_relaxation": {"source": "a guess, made by putting other elements into another crystal's structure, with its cell estimated from like compounds, by learned potentials and a fit to DFT's volumes", "space_group": "I4/mmm", "cell": {"a": 5.038, "c": 16.171}, "sites": [["Ra", "4e", 0, 0, 0.3582], ["Hf", "2a", 0, 0, 0], ["S", "4c", 0, 0.5, 0], ["S", "4e", 0, 0, 0.1587]]}}, "values": {"formation_energy_eV_per_atom": -2.215, "energy_above_hull_meV_per_atom": 0, "cohesive_energy_eV_per_atom": 5.41, "band_gap_eV": 1.28, "gap_is_direct": false, "least_direct_gap_eV": 1.34, "density_g_per_cm3": 6.34, "volume_Å3_per_atom": 28.38, "magnetic_order": "none", "formation_energy_with_spin_orbit_eV_per_atom": -2.212, "band_gap_with_spin_orbit_eV": 1.24, "least_direct_gap_with_spin_orbit_eV": 1.24, "dimensions_of_bonding": 3, "is_polar": false, "nearest_neighbours_Å": {"Hf–S": 2.48, "Ra–S": 3.2}, "neighbours": {"Ra": "9 S (1 at 3.20, 4 at 3.38 and 4 at 3.52 Å)", "Hf": "6 S (4 at 2.48 and 2 at 2.57 Å) [HfS₆ octahedron]", "S1": "2 Hf at 2.48 Å (180° apart) and 4 Ra at 3.38 Å", "S2": "1 Hf at 2.57 Å and 5 Ra (1 at 3.20 and 4 at 3.52 Å)"}, "lowest_mixture_of_other_formulas": [{"formula": "Ra3Hf2S7", "space_group": "I4/mmm", "share_of_atoms": 0.857, "formation_energy_eV_per_atom": -2.187, "structure_is_by_analogy": true}, {"formula": "RaS", "space_group": "Fm-3m", "share_of_atoms": 0.143, "formation_energy_eV_per_atom": -2.289, "structure_is_by_analogy": true}], "energy_above_that_mixture_meV_per_atom": -14}, "notes_on_the_results": {"notes": ["Through its 9 S, Ra shares faces with 5 Ra and 4 Hf, edges with 4 Ra, and corners with 8 Ra and 1 Hf. Through its 6 S, Hf shares faces with 8 Ra, and corners with 2 Ra and 4 Hf (Hf–S–Hf 180°).", "The relaxed crystal is itself among the listed phases, one built by analogy with a form of Ba₂HfS₄.", "No moments survive from a start with parallel spins.", "The band gap is indirect, from a point near k = (0.19, 0, 0) to Γ. At their nearest, the two edges' k-points lie 0.24 Å⁻¹ apart. The least direct gap lies at Γ. Here k is in the reciprocal axes of the conventional cell."]}, "run_times": {"relaxation_and_ground_state": ["The learned potential PET-MAD, first guess at the structure, which DFT may not use (7 atoms): 14 s on 4 vCPUs (AMD EPYC).", "r²SCAN+rVV10 single point, 3 runs (7 atoms): from 15 s (75 k-points, spin-polarised) to 25 s (243 k-points) on 4 vCPUs, summing to 60 s.", "r²SCAN+rVV10 relaxation (7 atoms, 75 k-points, 5 steps): 62 s on 4 vCPUs (Intel Xeon).", "r²SCAN+rVV10 single point with band energies, 2 runs (7 atoms, 75 k-points): 8 s (bands at 14 k-points) and 21 s (bands at 39 k-points) on 4 vCPUs.", "r²SCAN+rVV10+SOC single point with band energies (7 atoms, 32 k-points, bands at 8 k-points): 58 s on 4 vCPUs (Intel Xeon).", "Together these used 15 vCPU-minutes."]}}